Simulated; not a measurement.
{"formula": "CsBa2SnS4Cl", "space_group": "P2_1/c", "property": "the gap in a hybrid made for molecules, with unscreened exchange at long range", "method": {"name": "a long-range corrected hybrid, starting from the crystal as relaxed in r²SCAN+rVV10", "program": "dft", "settings": {"hybrid": "LC-wPBE"}, "run_in": "LC-ωPBE", "as_run": ["The DFT code calculated the crystal as relaxed in r²SCAN+rVV10, with no atom moved, in LC-ωPBE, which has no exact exchange at short range and 100% at long range, on PBE."], "in_general": "CAM-B3LYP (Yanai et al., 2004) and LC-ωPBE (Vydrov and Scuseria, 2006) lack a crystal's screening. Spin–orbit coupling and zero-point motion are left out. Allowing for those, in our tests CAM-B3LYP's gaps were 1 to 3 eV too wide in semiconductors and main-group oxides, and LC-ωPBE's 4 to 5, reaching 5 and 7 with partly filled d shells. CAM-B3LYP was within about 1 eV in alkali halides and alkaline-earth fluorides. The DFT code gives the levels and the moments. Our own scripts find the band edges, taking levels between the k-mesh's points from a like hybrid of shorter range."}, "notes": ["The DFT code calculated the crystal as relaxed in r²SCAN+rVV10, with no atom moved, in LC-ωPBE, which has no exact exchange at short range and 100% at long range, on PBE."], "values": {"band_gap_by_LC-ωPBE_in_eV": 8.86}, "structure": {"cell": {"a": 9.986, "b": 8.824, "c": 12.534, "beta": 90.74}, "sites": [["Cs", "4e", 0.0214, 0.0844, 0.328], ["Ba", "4e", 0.2473, 0.6032, 0.4769], ["Ba", "4e", 0.4798, 0.0936, 0.3219], ["Sn", "4e", 0.2576, 0.1883, 0.5995], ["S", "4e", 0.06, 0.1746, 0.0582], ["S", "4e", 0.2809, 0.1279, 0.7852], ["S", "4e", 0.2828, 0.5387, 0.9991], ["S", "4e", 0.4466, 0.1585, 0.0619], ["Cl", "4e", 0.2832, 0.6713, 0.7262]], "relaxed_in": "r²SCAN+rVV10", "starting_structure": "a measured one from the Crystallography Open Database"}, "notes_on_the_results": {"notes": ["Band gap (LC-ωPBE): 8.86 eV, direct, at Γ. r²SCAN+rVV10's own gap is 3.14 eV, from Γ to a point near k = (0.01, 0.44, 0.07), and its least direct gap is 3.15 eV. Here k is in the reciprocal axes of the conventional cell."]}, "run_times": {"this_calculation": ["LC-ωPBE single point (36 atoms, 4 k-points): 1.9 min on 32 vCPUs (AMD EPYC).", "The DFT code, double-range-separated hybrid single point with band energies (36 atoms, 4 k-points, bands at 7 k-points): 4.8 min on 32 vCPUs (AMD EPYC).", "Together these used 3.6 vCPU-hours."]}}